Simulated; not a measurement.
{"formula": "Bi2IrO6", "space_group": "P4_2/mnm", "property": "relaxed structure and formation energy", "method": {"name": "r²SCAN", "program": "The DFT code, and the DFT code for spin–orbit coupling, in r²SCAN's locally collinear form", "known_error": "On oxides and halides in our tests, it missed measured formation enthalpies by 0.07 eV per atom and volumes by 1% on average. Its competing phases and elements may have used any of our builds. Put on one zero, their energies agreed within 0.13 meV per atom in nine of ten, but about one magnetic run in fifty ended in another state."}, "notes": ["A learned potential took the relaxation's first steps, and DFT finished it. No distortion of lower symmetry was looked for, except any that an order of spins or orbitals brings, so the crystal may be unstable against one.", "The values with spin–orbit coupling rest on a further run, with no atom moved and the spins started along c. All the others leave it out. In our tests on four compounds of Pb, formation energies lay 0.12 eV per atom below measured enthalpies on average without the coupling, and 0.03 below with it.", "The hull is built from a list of measured and predicted phases of these elements, in the same method. Most of those were relaxed by a learned potential and then loosely by DFT, which in a few left the potential's cell as it was.", "In our tests the cohesive energies of 22 transition metals missed by 0.4 eV per atom on average, and a compound carries its elements' errors in proportion.", "Without spin–orbit coupling, which lowers free atoms of Tl, Pb, Bi and Po, the cohesive energy is too high.", "The states at the Fermi level are averaged over about 0.1 eV.", "A label such as O1 counts that element's sites, in the structure's order.", "The formation energy is relative to rhombohedral Bi, fcc Ir and O₂ molecules.", "Without a U, r²SCAN can turn an insulating oxide or halide with moments into a metal.", "The magnetic orders were compared without spin–orbit coupling, which is strong on Ir, and can change which is lowest.", "r²SCAN can give a metal moments that are too large, or that the real one lacks, and can choose the wrong order."], "structure": {"cell": {"a": 5.003, "c": 10.126}, "sites": [["Bi", "4e", 0, 0, 0.3322], ["Ir", "2a", 0, 0, 0], ["O", "4f", 0.2708, 0.2708, 0], ["O", "8j", 0.3192, 0.3192, 0.3508]], "relaxed_in": "r²SCAN", "before_relaxation": {"source": "a calculated one from the Open Quantum Materials Database", "space_group": "P4_2/mnm", "cell": {"a": 5.012, "c": 10.185}, "sites": [["Bi", "4e", 0, 0, 0.3326], ["Ir", "2a", 0, 0, 0], ["O", "4f", 0.2733, 0.2733, 0], ["O", "8j", 0.3188, 0.3188, 0.3507]]}}, "values": {"formation_energy_eV_per_atom": -1.008, "energy_above_hull_meV_per_atom": 57, "cohesive_energy_eV_per_atom": 4.2, "band_gap_eV": 0.0, "states_at_fermi_level_per_eV_per_atom": 0.17, "unenhanced_sommerfeld_coefficient_mJ_per_K2_per_mol_of_atoms": 0.41, "density_g_per_cm3": 9.25, "volume_Å3_per_atom": 14.08, "magnetic_order": "antiferromagnetic", "kind_of_order_is_decided_in_this_method": true, "net_moment_μB_per_formula_unit": 0.0, "formation_energy_with_spin_orbit_eV_per_atom": -0.913, "band_gap_with_spin_orbit_eV": 0.0, "states_at_fermi_level_with_spin_orbit_per_eV_per_atom": 0.19, "dimensions_of_bonding": 3, "is_polar": false, "nearest_neighbours_Å": {"Ir–O": 1.92, "Bi–O": 2.25}, "neighbours": {"Bi": "6 O (2 at 2.25, 2 at 2.27 and 2 at 2.35 Å) [BiO₆ octahedron, angles 69 to 102°]", "Ir": "6 O (2 at 1.92 and 4 at 1.98 Å) [IrO₆ octahedron, angles 81 to 99°]", "O1": "1 Ir at 1.92 Å and 2 Bi at 2.35 Å", "O2": "1 Ir at 1.98 Å and 2 Bi at 2.25 and 2.27 Å"}, "shortest_distances_of_other_pairs_Å": {"Bi–Ir": 3.36, "Bi–Bi": 3.4}, "lowest_mixture_of_other_formulas": [{"formula": "Bi3IrO7", "space_group": "P-1", "share_of_atoms": 0.611, "formation_energy_eV_per_atom": -1.172, "structure_is_by_analogy": true}, {"formula": "Bi3Ir3O11", "space_group": "Pn-3", "share_of_atoms": 0.315, "formation_energy_eV_per_atom": -1.102, "structure_is_from": "the Materials Project"}, {"formula": "O2", "space_group": "C2/m", "share_of_atoms": 0.074, "formation_energy_eV_per_atom": -0.028, "structure_is_from": "the Materials Project"}], "energy_above_that_mixture_meV_per_atom": 57}, "notes_on_the_results": {"notes": ["Through its 6 O, Bi shares edges with 1 Bi and 1 Ir, and corners with 4 Bi (Bi–O–Bi 120°) and 4 Ir. Through its 6 O, Ir shares edges with 2 Bi, and corners with 8 Bi.", "Another structure of this formula, one built by analogy with a form of Bi₂OsO₆, in space group Pc, lies 41 meV per atom below the crystal. That structure has a formation energy of −1.049 eV per atom and 12.9 Å³ per atom, and is listed with 18 atoms in its primitive cell. On its own mesh of k-points, that structure's gap is zero in r²SCAN (a full calculation may find another magnetic order, and a gap that differs by about 1 eV).", "The relaxed crystal is itself among the listed phases, one from OQMD.", "It has no gap, as the valence and conduction bands overlap, by at least 0.47 eV.", "With spin–orbit coupling it has no gap, as the valence and conduction bands overlap by at least 0.37 eV. Without it there is none, as they overlap by at least 0.47 eV. The two overlaps come from different k-points, so a change in them needn't all be the coupling's.", "With spin–orbit coupling, Ir's spin density can point many ways within each atom, and r²SCAN has no unique form for that. The run with it takes the locally collinear form, which follows the spin's direction at each point. The gap and Ir's spin can depend strongly on that choice, and on the code. The projected form, which is the DFT code's default and takes only the spin along one axis, tends to give narrower gaps, and the multicollinear form wider ones. None is known to be the most accurate. We haven't tested this form's energies or densities of states against another code."]}, "run_times": {"relaxation_and_ground_state": ["The learned potential PET-MAD, first guess at the structure, which DFT may not use (18 atoms): 10 s on 4 vCPUs (Intel Xeon).", "r²SCAN single point, 11 runs: from 6 s (18 atoms, 100 k-points, light settings) to 4.7 min (36 atoms, 192 k-points, spin-polarised) on 4 vCPUs, summing to 12 min.", "r²SCAN relaxation (18 atoms, 144 k-points, spin-polarised, 7 steps): 76 s on 16 vCPUs (AMD EPYC).", "r²SCAN single point with band energies (36 atoms, 192 k-points, bands at 111 k-points, spin-polarised): 8 s on one H100 GPU.", "r²SCAN single point with band energies, 2 runs (36 atoms, 192 k-points, bands at 14 k-points, spin-polarised): 5.3 to 5.8 min each on 4 vCPUs (Intel Xeon 6975P-C).", "r²SCAN single point with band energies (36 atoms, 32 k-points, bands at 14 k-points, with the density of states on a finer mesh, spin-polarised): 48 s on 16 vCPUs (Intel Xeon).", "r²SCAN+SOC single point with band energies (36 atoms, 32 k-points, bands at 14 k-points, with a search for the band edges over many further k-points, with the density of states on a finer mesh): 8.4 min on 16 vCPUs (Intel Xeon).", "Together these used 4.3 vCPU-hours and 8 s of an H100."]}}